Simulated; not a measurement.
{"formula": "Ca2Sb2O7", "space_group": "Imma", "property": "relaxed structure and formation energy", "method": {"name": "r²SCAN", "program": "dft", "known_error": "On oxides and halides in our tests, it missed measured formation enthalpies by 0.07 eV per atom and volumes by 1% on average. Its competing phases and elements may have used one too. Put on one zero, their energies agreed within 0.13 meV per atom in nine of ten, but about one magnetic run in fifty ended in another state."}, "notes": ["A learned potential took the relaxation's first steps, and DFT finished it. No distortion of lower symmetry was looked for, except any that an order of spins or orbitals brings, so the crystal may be unstable against one.", "The values with spin–orbit coupling rest on a further run, with no atom moved. All the others leave it out.", "The hull is built from a list of measured and predicted phases of these elements, in the same method. Most of those were relaxed by a learned potential and then loosely by DFT, which in a few left the potential's cell as it was.", "A label such as Ca1 counts that element's sites, in the structure's order.", "The formation energy is relative to fcc Ca, rhombohedral Sb and O₂ molecules.", "The gap in r²SCAN is typically 20 to 30% too narrow, by our tests."], "structure": {"cell": {"a": 7.314, "b": 10.228, "c": 7.479}, "sites": [["Ca", "4a", 0, 0, 0], ["Ca", "4c", 0.25, 0.25, 0.25], ["Sb", "4b", 0, 0, 0.5], ["Sb", "4d", 0.25, 0.25, 0.75], ["O", "4e", 0, 0.25, 0.8472], ["O", "8h", 0, 0.0938, 0.2713], ["O", "16j", 0.2086, 0.1182, 0.5634]], "relaxed_in": "r²SCAN", "before_relaxation": {"source": "a calculated one from the Materials Project", "space_group": "Imma", "cell": {"a": 7.318, "b": 10.226, "c": 7.487}, "sites": [["Ca", "4a", 0, 0, 0], ["Ca", "4c", 0.25, 0.25, 0.25], ["Sb", "4b", 0, 0, 0.5], ["Sb", "4d", 0.25, 0.25, 0.75], ["O", "4e", 0, 0.25, 0.8472], ["O", "8h", 0, 0.0938, 0.2715], ["O", "16j", 0.2084, 0.1182, 0.5634]]}}, "values": {"formation_energy_eV_per_atom": -2.36, "energy_above_hull_meV_per_atom": 0, "cohesive_energy_eV_per_atom": 5.01, "band_gap_eV": 2.73, "gap_is_direct": false, "least_direct_gap_eV": 3.03, "density_g_per_cm3": 5.17, "volume_Å3_per_atom": 12.72, "magnetic_order": "none", "formation_energy_with_spin_orbit_eV_per_atom": -2.352, "band_gap_with_spin_orbit_eV": 2.74, "least_direct_gap_with_spin_orbit_eV": 3.04, "dimensions_of_bonding": 3, "is_polar": false, "nearest_neighbours_Å": {"Sb–O": 1.96, "Ca–O": 2.24}, "neighbours": {"Ca1": "8 O (2 at 2.24, 4 at 2.50 and 2 at 2.80 Å) [CaO₈ hexagonal bipyramid]", "Ca2": "8 O (4 at 2.43 and 4 at 2.72 Å) [distorted CaO₈ cube]", "Sb1 and Sb2": "6 O at 1.96 to 2.00 Å [SbO₆ octahedron, angles 81 to 99°]", "O1": "2 Sb at 1.97 Å (137° apart) and 2 Ca at 2.80 Å", "O2": "1 Sb at 1.96 Å and 3 Ca (1 at 2.24 and 2 at 2.43 Å)", "O3": "2 Sb at 1.96 and 2.00 Å (134° apart) and 2 Ca at 2.50 and 2.72 Å"}, "shortest_distances_of_other_pairs_Å": {"Ca–Ca": 3.66, "Ca–Sb": 3.66, "Sb–Sb": 3.66}, "lowest_mixture_of_other_formulas": [{"formula": "CaSb2O6", "space_group": "P-31m", "share_of_atoms": 0.818, "formation_energy_eV_per_atom": -2.07, "structure_is_from": "the Materials Project"}, {"formula": "CaO", "space_group": "Fm-3m", "share_of_atoms": 0.182, "formation_energy_eV_per_atom": -3.219, "structure_is_from": "the Materials Project"}], "energy_above_that_mixture_meV_per_atom": -81}, "measured": ["The measured optical gap is 4.5 eV, from a Tauc plot, at an unstated temperature, by diffuse reflectance, on a powder, taken here to be of the form with space group Imma (Gelin et al., arXiv:2303.03332, 2023).", "Measured: band gap 3.9 eV (weberite).", "Measured: band gap 3.6 eV (powder).", "Measured on Ca2Sb2O7 (Fd-3m): volume 12.27 Å³/atom (diffraction)."], "notes_on_the_results": {"notes": ["Through its 8 O, Ca1 shares edges with 4 Ca and 6 Sb, and corners with 2 Ca and 2 Sb. Through its 8 O, Ca2 shares edges with 6 Ca and 6 Sb. Through its 6 O, Sb1 shares edges with 6 Ca, and corners with 2 Ca and 4 Sb (Sb–O–Sb 134°). Through its 6 O, Sb2 shares edges with 6 Ca, and corners with 6 Sb (Sb–O–Sb 134 to 137°).", "Only estimates put some other structures of this formula higher, so one may still be lower. They rest partly on a stored DFT result in the DFT code's r²SCAN+rVV10, shifted by a fit to the scale of the DFT code's r²SCAN, and partly on structures that a learned potential relaxed, and DFT didn't. The nearest are in space groups Fd-3m and C2/m, and are estimated to lie about 30 and 185 meV per atom higher.", "The relaxed crystal is itself among the listed phases, one from the Materials Project, and the Materials Project or the COD lists a sample in its space group.", "No moments survive from a start with parallel spins.", "The band gap is indirect, from the zone-boundary point k = (0.5, 0, 0.5) to Γ. The least direct gap lies at a point near k = (0, 0, 0.09). Here k is in the reciprocal axes of the conventional cell."]}, "run_times": {"relaxation_and_ground_state": ["r²SCAN single point, 3 runs (22 atoms): from 10 s (3×3×3 k-mesh) to 20 s (45 k-points, spin-polarised) on 4 vCPUs (AMD EPYC), summing to 48 s.", "r²SCAN relaxation (22 atoms, 45 k-points, 5 steps): 6 s on 16 vCPUs (AMD EPYC).", "r²SCAN single point with band energies (22 atoms, 45 k-points, bands at 55 k-points): 11 s on 16 vCPUs (Intel Xeon).", "r²SCAN single point with band energies, 2 runs (22 atoms, 45 k-points): 13 s (bands at 9 k-points) and 14 s (bands at 15 k-points) on 4 vCPUs (AMD EPYC).", "r²SCAN+SOC single point with band energies (22 atoms, 3×3×3 k-mesh, bands at 11 k-points): 18 s on 16 vCPUs (AMD EPYC).", "Together these used 14 vCPU-minutes."]}}